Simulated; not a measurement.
{"formula": "Ni7Ir", "space_group": "Fm-3m", "property": "surface energy and work function", "of": {"face": "(1 1 0)", "termination": "half a plane of Ni, with Ni3Ir at 1.25 Å beneath it as cut"}, "method": {"name": "r²SCAN on a slab", "program": "dft", "known_error": "In our r²SCAN tests on four faces of Fe and Ni, work functions were 0.25 to 1.0 eV too low, and Fe's mean surface energy matched measurement; other magnets' are untested."}, "notes": ["The slab was started in the crystal's magnetic order, and no other was tried at the face.", "The surface stress is rough: in our test on one face of a metal, it went from 0.8 to 1.9 N/m with the mesh and the thickness.", "The moments are sizes, for each element's outermost atoms, however deep those lie. Each is within a sphere whose radius is about 0.4 of its atom's shortest bond, so a change in that bond at the face changes the value by that alone.", "The cut leaves half of one plane on each side, and a face that ends in a whole plane can have very different values.", "The cut breaks 50.6 Ni–Ni (2.51 Å) and 16.9 Ni–Ir (2.51 Å) bonds per nm², for the two new faces together.", "The slab is bare and stoichiometric. A learned potential (PET-OMat) chose its cut and starting positions, from which r²SCAN relaxed it. A reconstruction may have been missed, and no other thickness was tried.", "The values leave out spin–orbit coupling.", "The remaining notes are on the crystal's structure and ground state.", "r²SCAN can give a metal moments that are too large, or that the real one lacks, and can choose the wrong order."], "structure": {"cell": {"a": 7.093}, "sites": [["Ni", "4a", 0, 0, 0], ["Ni", "24d", 0, 0.25, 0.25], ["Ir", "4b", 0.5, 0.5, 0.5]], "relaxed_in": "r²SCAN", "starting_structure": "a calculated one from the Alexandria database", "slab": {"atoms": 40, "thickness_A": 12.5, "surface_cell": {"a": 5.02, "b": 7.09, "gamma": 90.0}}}, "values": {"surface_energy_J_per_m2": 2.53, "work_function_eV": 4.59, "tensile_surface_stress_averaged_over_directions_N_per_m": 2.1, "outer_atoms_move_out_from_slab_middle_A": {"Ni": -0.18}, "moment_within_spheres_of_topmost_atoms_μB": {"Ni": 0.91, "Ir": 0.78}, "their_moment_within_spheres_in_the_crystal_μB": {"Ni": 0.82, "Ir": 0.62}}, "ground_state": {"method": "r²SCAN", "program": "dft", "energy_above_hull_meV_per_atom": 16, "magnetic_order": "ferromagnetic"}, "notes_on_the_results": {"notes": ["Another cut of this face gives 2.5 J/m², as the mean of its two sides."]}, "run_times": {"this_property": ["The learned potential PET-OMat, first guess at the structure, which DFT may not use (8 atoms): 8 s on 4 vCPUs (AMD EPYC).", "The learned potential PET-OMat, screening and relaxations of candidate slabs, 3 runs (at most 96 atoms): from 22 s (1 face) to 67 s (7 faces) on 16 vCPUs, summing to 2.1 min.", "r²SCAN relaxation in a fixed cell, 5 runs (spin-polarised, cell with vacuum): from 49 s (24 atoms, 64 k-points, 4 steps) to 6.5 min (40 atoms, 48 k-points, 8 steps) on 16 vCPUs (AMD EPYC), summing to 14 min.", "r²SCAN single point, 5 runs (spin-polarised, cell with vacuum): from 51 s (24 atoms, 121 k-points) to 4.7 min (40 atoms, 88 k-points) on 16 vCPUs (AMD EPYC), summing to 14 min.", "r²SCAN single point, 3 runs (8 atoms, spin-polarised): from 2.2 min (1,936 k-points) to 5.0 min (2,288 k-points) on 4 vCPUs (AMD EPYC), summing to 10 min.", "Together these used 9.0 vCPU-hours.", "These runs were for 5 cuts of its faces together."]}}